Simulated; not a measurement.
{"property": "core-level binding energies and their shifts (XPS)", "surface": "amorphous HfO₂ with 6.7 F per nm²", "species": "NF3 (nitrogen trifluoride), adsorbed whole. Its N is bonded to 1 Hf of the surface.", "structure_from": "r²SCAN+rVV10 in our DFT code relaxed it, after a search with a learned potential. It's the lowest structure found in which the adsorbate stays whole, but the search also met a lower product of a reaction. In that functional it lies at -0.53 eV from the clean slab and the free adsorbate.", "series": ["Core levels after adsorption of fluorinating gases on amorphous HfO₂ with 6.7 F per nm², changing the gas", "Core levels after adsorption of the compounds MF3 on amorphous HfO₂ with 6.7 F per nm², changing the central atom M"], "slab": "The slab was cut from a glass that the learned potential PET-MAD-S 1.6 quenched from the melt, and that r²SCAN+rVV10 relaxed to zero stress. Its lower part is held, and carries three split water molecules. That potential placed the water, and annealed the slab, and r²SCAN+rVV10 then chose among several forms. The top's F atoms took the places of the hydroxyls from four split water molecules. Here its cell has 55 O, 28 Hf, 11 F, 6 H and N in all, on 1.19 nm², which makes 0.84 of the added species per nm². This is one patch of 1.2 nm² of one glass, whose sites differ from each other and from other patches'. The clean face is metastable, as a rearranged form of a slab of 97 atoms lies about 0.3 eV lower in r²SCAN+rVV10.", "definition": "A binding energy is the energy that takes one electron out of that atom's core shell, with the other electrons relaxed and the nuclei held, as in the main line of an X-ray photoelectron spectrum (XPS). It counts from the clean face's vacuum level, with the substrate's own lines held where they are on the clean face, as spectra are aligned in practice. A measured spectrum counts from the sample's Fermi level, and so lies several eV lower, so it's the distances between the lines here, the substrate's included, that compare with one. A shift is this line less the other, so that a positive one is a higher binding energy. Its initial-state part is the change in the depth of the shell's Kohn–Sham level without a hole, and its final-state part is the rest, which is negative where the hole is better screened. Satellites, multiplets and vibrations are left out.", "method": "Plane-wave PAW DFT in VASP 6.6.1, in r²SCAN, HSE06 and PBEsol, all on that one structure, with a cutoff of 450 eV, real-space projectors, Gaussian smearing of 0.05 eV, the Γ point, and the Coulomb kernel cut off across the vacuum. The PAW files are O, Hf_sv_GW, F, H and N_GW. Each energy is the difference of two self-consistent total energies, with and without the hole (ΔSCF). The hole is spherical and has no spin, and the rest of the core is frozen. The runs have no spin. The electron leaves the slab. Our own classical correction turns the thin slab, with a hole in every cell, into a thick solid with one hole. It treats the hole as a charge in a layered dielectric (after Komsa and Pasquarello, Phys. Rev. Lett. 110, 095505, 2013), whose permittivity is the slab's own answer to a field in r²SCAN. With a hole the bands' fillings are held, with few or no empty bands, so VASP's warnings of too few bands and of their order are expected. The energy is minimised until a step gains under 3 meV, or for at most 16 steps (twice, if those still gain over 30), in PBEsol from the ground state's orbitals, and then in each other functional from the last one's. That aims at the state which grows out of the ground state, though where the hole pulls an empty level down, electrons can drift into it. Charges are Bader's, from critic2, and count the hole's own. They're only a rough guide to a shift, since a hole makes its atom's basin swell, and the border between two atoms of one element moves easily. So a species' gain of Bader electrons overstates what the hole draws from the slab, most of all where its atom is bonded to the surface. A bond here is a distance within about 0.4 Å of the sum of two covalent radii.", "scale": "The calculation gives only differences, so each functional is made to match one measured line of each element, which no shift depends on: N 1s at 405.52 eV in NH3 gas (as given by Jana and Herbert, 2023); F 1s at 694.31 eV in HF gas (as given by Beach, 1985); Hf 4f7/2 at 14.2 eV from the Fermi level in hafnium (as given by the X-Ray Data Booklet), with HSE06 made to match r²SCAN on HfCl4 gas instead; O 1s at 539.9 eV in H2O gas (as given by Ozaki et al., 2016). ", "known_errors": "Our lab check was on OH, water and small molecules on oxides, half of them on TiO₂. r²SCAN missed 14 measured shifts between two lines of one element in one sample by 0.30 eV on average, or 11% of their mean size (HSE06 by 0.31 eV and PBEsol by 0.29 eV), and by 1.1 at most, and had the right sign in 14 of the 14 of 0.2 eV or more. It missed 4 distances between lines of unlike elements by 0.34 eV on average, or 0.16% (HSE06 by 0.26 eV and PBEsol by 0.53 eV), and by 0.5 at most. That met our own marks. It had no case like this one, with such a species on this sort of substrate, so these values' errors may be larger. A transition metal's own line in a compound is less sure: r²SCAN missed 6 measured shifts of Ti, Cr, Fe and Co between gases by 0.45 eV on average, or 18% (HSE06 by 0.30 eV). The scale of Hf is set in a metallic crystal, and carries over to other materials less well. On such scales r²SCAN's binding energies of gases were off from measurements by -0.1 to +0.1 eV for Sn, -1.2 to -0.3 eV for Ti, -1.1 to -0.3 eV for Cr, +0.3 to +0.4 eV for Fe and +0.2 to +0.9 eV for Co (at most 0.3%), and no other element was tested. A distance between such a line and another element's has that error too, and shifts between like compounds should be surer. On the molecules by which we chose the PAW files, r²SCAN's shifts differed on average from those of all-electron PySCF, whose whole core relaxes, by 0.04 eV for N (1%; 8 molecules; 0.02 eV in the final-state part alone), 0.03 eV for F (3%; 8 molecules; 0.01 eV in the final-state part alone), 0.04 eV for Hf (2%; 3 molecules; 0.25 eV in the final-state part alone) and 0.03 eV for O (2%; 8 molecules; 0.05 eV in the final-state part alone). In tests on a few insulators and semiconductors, a line moved by 0.03 eV on average and 0.16 at most with the holes twice as far apart, at the same coverage (21 holes, in PBEsol); by 0.03 eV on average and 0.10 at most with a thicker slab (9 holes, in PBEsol); by 0.01 eV on average and 0.08 at most with a finer k-mesh (15 holes, in PBEsol); by 0.03 eV on average and 0.13 at most with a cutoff of 600 eV and exact projectors (9 holes, in r²SCAN). Between our thin slabs of one compound, the distance of the substrate's own lines from each other varies by up to about 0.4 eV (0.7 in SrTiO₃). No shift of a surface species from a free molecule was checked against measurements, and such a one also has the error of the face's vacuum level. The lines are for this coverage, and include the field of the species in the other cells. In three PBEsol tests outside metals, a quarter of the coverage moved a line by 0.14 to 0.37 eV, or 14 to 27% of the species' change to the vacuum level. A line also depends on its structure: bonds 0.02 Å shorter moved one molecule's Hf 4f by 0.22 eV.", "substrate": {"about": "Its own lines are of a hole on one atom near the clean slab's middle, which is only 7 Å under its outermost atoms, moved by their initial-state shifts to the mean of that element's atoms there.", "binding_energy_eV": {"Hf 4f7/2": {"r²SCAN": 21.88, "HSE06": 21.89, "PBEsol": 21.55}, "O 1s": {"r²SCAN": 535.63, "HSE06": 535.63, "PBEsol": 535.78}}, "standard_deviation_of_those_atoms'_levels_in_r²SCAN_eV": {"Hf": 0.26, "O": 0.31}, "electronic_permittivity_in_the_slab's_middle_in_r²SCAN": 4.3, "change_of_the_vacuum_level_from_the_clean_face's_in_r²SCAN_eV": -0.15}, "lines": [{"line": "N 1s", "atom": "N1", "which_is": "N in NF3, bonded to 3 F, and to Hf of the surface", "atoms_like_it_with_itself": 1, "bond_lengths_ang": {"F": [1.36, 1.37, 1.38], "surface Hf": [2.68]}, "height_over_the_clean_face's_outermost_heavy_atom_ang": -1.3, "binding_energy_eV": {"r²SCAN": null, "HSE06": null, "PBEsol": null}}, {"line": "F 1s", "atom": "F2", "which_is": "F in NF3, bonded to N", "atoms_like_it_with_itself": 3, "bond_lengths_ang": {"N": [1.37]}, "height_over_the_clean_face's_outermost_heavy_atom_ang": -0.2, "binding_energy_eV": {"r²SCAN": null, "HSE06": null, "PBEsol": null}}, {"line": "Hf 4f7/2", "atom": "Hf3", "which_is": "surface Hf bonded to 5 O and F, and to N of the species", "atoms_like_it_with_itself": 1, "bond_lengths_ang": {"O": [1.95, 2.04, 2.1, 2.17, 2.46], "F": [2.08], "species N": [2.68]}, "height_over_the_clean_face's_outermost_heavy_atom_ang": -3.4, "binding_energy_eV": {"r²SCAN": 22.57, "HSE06": 22.6, "PBEsol": 22.19}, "shifts": [{"from": "the substrate's own line", "eV": {"r²SCAN": 0.68, "HSE06": 0.71, "PBEsol": 0.64}, "initial-state_part_in_r²SCAN_eV": 0.57, "final-state_part_in_r²SCAN_eV": 0.11}], "in_r²SCAN": {"bader_charge_without_and_with_the_hole_e": [2.63, 2.77], "correction_for_the_hole's_images_already_included_eV": 2.3}}], "agreement_of_the_functionals": {"shifts_whose_sign_they_agree_on": 1, "shifts_whose_sign_they_disagree_on": 0, "their_mean_span": "0.07 eV, or 10% of the shifts' mean size"}, "clean_face's_top_atoms'_binding_energies_in_r²SCAN_eV": ["F bonded to 2 Hf, 1.6 Å deep: 691.22", "Hf bonded to 5 O and F, 3.2 Å deep: 22.53", "F bonded to Hf, 0.0 Å deep: 690.53", "Hf bonded to 6 O and F, 3.5 Å deep: 22.35", "Hf bonded to 5 F and O, 1.8 Å deep: 23.44", "Hf bonded to 3 O and 4 F, 2.7 Å deep: 22.87", "Hf bonded to 4 O and 2 F, 3.4 Å deep: 22.77"], "structure": {"about": "In Å, with z along the outward normal. The atoms with lines are numbered, and the rest of the species and the slab's nearest atoms follow.", "cell_ang": [[11.045, 0.0, 0.0], [-0.301, 10.819, 0.0], [0.0, 0.0, 23.0]], "atoms": ["N1 0.00 0.00 0.00", "F2 0.16 -0.70 1.16", "Hf3 -0.90 -1.44 -2.07", "F -0.79 1.05 0.37", "F 1.23 0.60 -0.16", "O -1.69 -2.05 -3.74", "O 0.11 0.09 -2.97", "F -2.33 -1.53 -0.56", "O 1.12 -1.99 -1.92", "O -2.28 0.23 -2.28", "O -0.53 -3.85 -2.34", "F -3.48 1.82 -0.48", "F -1.91 3.85 -0.36", "O 2.31 1.45 -3.03", "Hf 2.04 -0.63 -3.28", "Hf -1.30 1.49 -3.67", "Hf -1.00 -3.80 -4.52", "O -4.25 -1.57 -2.73", "O -1.85 0.12 -5.07", "Hf -4.06 -0.09 -1.36", "O -0.37 3.04 -2.52", "O 3.89 -0.52 -2.25"]}, "run_times": ["the ground state of a slab in VASP, in PBEsol and then r²SCAN and then HSE06, with its answer to a field (101 atoms): 1,329 s on 16 vCPUs (Intel Xeon).", "a core hole of a slab in VASP, in PBEsol and then r²SCAN and then HSE06, 3 runs (101 atoms): 1,298 to 2,187 s each on 16 vCPUs (AMD EPYC, Intel Xeon)."]}